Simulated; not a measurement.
{"material": "Nb₃Ir on H-terminated diamond(001)", "family": "contacts to diamond", "design": {"semiconductor": "diamond", "face": "(001)", "contact": "Nb3Ir", "termination": "H"}, "name": "Nb₃Ir on H-terminated diamond(001)", "semiconductor": "diamond", "semiconductor_face": "(001)", "contact": "Nb3Ir", "contact_structure": "relaxed from COD 4124664", "contact_space_group": "Pm-3n", "spin": "none, so any magnetic order is left out", "terminating_element": "H", "segregated_element": null, "method": "Periodic cells of alternating semiconductor and contact, each with two interfaces and its own orientation of the contact, which takes the strain. The learned potential PET-MAD chose each cell's endings and arrangement. Our DFT code then relaxed all but the semiconductor's middle in r²SCAN (PAW, 480 eV). A barrier joins r²SCAN's Fermi level to the bulk's HSE06 band edges through the electrostatic potential in that middle, with spin–orbit coupling in the valence edge. It and the interface energy are means of the cell's two interfaces. The interface energy is against the bulk semiconductor and the strained contact, whose strain energy is the learned potential's, at the chemical potentials given, which are in the middle of any range that is left free, and against the pure element for any added atoms. That with no reservoir has each cell at the potentials that favour it least, of those that the two crystals allow. A relaxation has settled once its forces are under 0.12 eV/Å and the next step promises under 0.03 eV, or once they are under 0.35 eV/Å and two steps have gained under 0.03 eV.", "check_against_measurements": {"summary": "This method failed its comparison with measurements on such contacts. Against published hole barriers of 38 contacts on bare or terminated diamond, it was 0.62 eV off (root mean square), and 0.31 eV too high on average. The difference between two contacts or terminations was 0.66 eV off, which ties with the 0.67 eV of predicting none. Compounds and interface energies are unchecked. That comparison came before terminated faces were made to keep their order, and a rerun of most of those cases was no better. The calculated gap is 5.30 eV, against a measured 5.47 (as quoted by Baumann and Nemanich, Journal of Applied Physics 83, 2072, 1998). So these values are this method's, and aren't known to be a real contact's.", "properties": {}}, "notes": ["every interface is clean and at 0 K; the search lets the outer 3 to 4 Å of each crystal mix, which for a reactive metal can take up most or all of the contact, as that may be only 11 Å thick", "the search is short and can miss the lowest arrangement, and the barriers have no image lowering or band bending", "the k-mesh is shifted to leave out the zone's centre, so states at a band's very edge aren't sampled; a negative barrier means that the Fermi level lies in the band, and its size is rough", "VASP supplied the band edges' small steps from the k-mesh to the true extrema, and the spin–orbit shift", "each face has one terminating atom for each of its outer atoms, and the search favoured arrangements that keep that layer on it under the contact"], "caution": "Some of these results are doubtful; see the notes after them.", "electron_barrier_eV": 4.56, "hole_barrier_eV": 0.74, "hse06_band_gap_eV": 5.3, "interface_energy_J_per_m2": 2.88, "interface_energy_with_no_reservoir_J_per_m2": 3.14, "values_are": "means over the cells", "cells_without_a_result": 0, "barrier_standard_error_eV": 0.22, "barrier_standard_error_is": "from these cells' scatter", "chemical_potentials_against_the_elements_eV": {"C": 0.0, "Nb": -0.33, "Ir": -0.98}, "cells": [{"contact_face": "(110)", "contact_strains_percent": [3.7, -2.2], "area_angstrom2": 38.0, "formula": "C132H12Ir10Nb24", "electron_barrier_eV": 4.77, "hole_barrier_eV": 0.52, "interface_energy_J_per_m2": 2.83, "k_mesh": [6, 4, 1], "largest_force_eV_per_angstrom": 0.257, "relaxation_settled": true, "thickest_mixed_layer_angstrom": 0.0, "contact_atoms": 34, "contact_atoms_over_3.6_angstrom_from_the_semiconductors": 32, "structure_from_the_learned_potential": {"lattice_angstrom": [[5.035, 0.0, 0.0], [0.0, 7.553, 0.0], [0.046, 1.095, 39.074]], "species": ["Nb", "Nb", "Nb", "Nb", "Nb", "Nb", "Ir", "Ir", "H", "H", "H", "H", "H", "H", "C", "C", "C", "C", "C", "C", "C", "C", "C", "C", "C", "C", "C", "C", "C", "C", "C", "C", "C", "C", "C", "C", "C", "C", "C", "C", "C", "C", "C", "C", "C", "C", "C", "C", "C", "C", "C", "C", "C", "C", "C", "C", "C", "C", "C", "C", "C", "C", "C", "C", "C", "C", "C", "C", "C", "C", "C", "C", "C", "C", "C", "C", "C", "C", "C", "C", "C", "C", "C", "C", "C", "C", "C", "C", "C", "C", "C", "C", "C", "C", "C", "C", "C", "C", "C", "C", "C", "C", "C", "C", "C", "C", "C", "C", "C", "C", "C", "C", "C", "C", "C", "C", "C", "C", "C", "C", "C", "C", "C", "C", "C", "C", "C", "C", "C", "C", "C", "C", "C", "C", "C", "C", "C", "C", "C", "C", "C", "C", "C", "C", "C", "C", "H", "H", "H", "H", "H", "H", "Ir", "Ir", "Nb", "Nb", "Nb", "Nb", "Nb", "Nb", "Ir", "Ir", "Nb", "Nb", "Nb", "Nb", "Nb", "Nb", "Ir", "Ir", "Nb", "Nb", "Nb", "Nb", "Nb", "Nb", "Ir", "Ir"], "cartesian_positions_angstrom": [[3.798, 0.308, -14.598], [1.283, 6.12, -14.588], [5.055, 3.214, -13.714], [2.537, 3.217, -13.705], [1.289, 0.471, -12.745], [3.812, 5.971, -12.727], [3.808, 1.202, -12.258], [1.306, 5.21, -12.252], [3.806, 1.242, -9.846], [3.803, 3.764, -9.843], [1.238, 3.799, -9.845], [1.245, 6.27, -9.843], [3.783, 6.295, -9.837], [1.248, 1.268, -9.831], [4.23, 3.777, -8.835], [0.809, 3.777, -8.838], [4.236, 1.254, -8.826], [4.228, 6.29, -8.832], [0.809, 6.287, -8.832], [0.812, 1.259, -8.824], [3.868, -0.005, -8.021], [3.874, 2.518, -8.024], [1.169, -0.007, -8.024], [3.872, 5.035, -8.02], [1.171, 2.524, -8.024], [1.167, 5.029, -8.022], [2.52, 2.519, -7.215], [2.517, -0.001, -7.208], [2.521, 5.03, -7.21], [5.039, 7.554, -7.036], [0.004, 2.518, -7.036], [5.037, 5.034, -7.032], [2.516, 3.773, -6.281], [2.52, 6.292, -6.285], [2.518, 1.262, -6.288], [5.038, 3.775, -6.185], [5.039, 1.258, -6.182], [5.037, 6.294, -6.18], [1.27, 3.774, -5.338], [3.765, 6.295, -5.342], [3.767, 3.775, -5.342], [1.274, 6.292, -5.342], [3.763, 1.256, -5.346], [1.277, 1.261, -5.34], [1.273, 5.034, -4.448], [3.763, 2.514, -4.454], [1.274, 7.551, -4.451], [1.274, 2.518, -4.446], [3.762, 5.036, -4.452], [3.761, 7.553, -4.452], [2.518, 0.0, -3.561], [2.518, 2.518, -3.561], [2.518, 5.036, -3.561], [0.0, 0.0, -3.561], [0.0, 2.518, -3.561], [0.0, 5.036, -3.561], [2.518, 1.259, -2.67], [2.518, 3.777, -2.67], [2.518, 6.294, -2.67], [0.0, 1.259, -2.67], [0.0, 3.777, -2.67], [5.036, 6.294, -2.67], [3.777, 6.294, -1.78], [3.777, 1.259, -1.78], [3.777, 3.777, -1.78], [1.259, 6.294, -1.78], [1.259, 1.259, -1.78], [1.259, 3.777, -1.78], [3.777, 7.553, -0.89], [3.777, 2.518, -0.89], [3.777, 5.036, -0.89], [1.259, 7.553, -0.89], [1.259, 2.518, -0.89], [1.259, 5.036, -0.89], [0.0, 5.036, 0.0], [0.0, 0.0, 0.0], [0.0, 2.518, 0.0], [2.518, 5.036, 0.0], [2.518, 0.0, 0.0], [2.518, 2.518, 0.0], [0.0, 6.294, 0.89], [0.0, 1.259, 0.89], [0.0, 3.777, 0.89], [2.518, 6.294, 0.89], [2.518, 1.259, 0.89], [2.518, 3.777, 0.89], [1.259, 3.777, 1.78], [1.259, 6.294, 1.78], [1.259, 1.259, 1.78], [3.777, 3.777, 1.78], [3.777, 6.294, 1.78], [3.777, 1.259, 1.78], [1.259, 5.036, 2.67], [1.259, 7.553, 2.67], [1.259, 2.518, 2.67], [3.777, 5.036, 2.67], [3.777, 7.553, 2.67], [3.777, 2.518, 2.67], [2.518, 2.518, 3.561], [2.518, 5.036, 3.561], [2.518, 0.0, 3.561], [5.036, 2.518, 3.561], [5.036, 5.036, 3.561], [5.036, 0.0, 3.561], [2.52, 6.295, 4.447], [2.521, 3.776, 4.446], [2.518, 1.258, 4.445], [-0.0, 6.296, 4.455], [-0.003, 1.26, 4.455], [0.0, 3.775, 4.455], [3.764, 6.289, 5.343], [3.765, 3.773, 5.339], [1.273, 6.292, 5.339], [1.274, 3.776, 5.34], [1.273, 1.257, 5.338], [3.762, 1.257, 5.341], [3.76, 7.55, 6.224], [1.27, 7.551, 6.226], [3.755, 2.516, 6.228], [3.755, 5.029, 6.229], [1.273, 5.037, 6.228], [1.271, 2.515, 6.225], [-0.004, 0.002, 7.063], [-0.004, 5.034, 7.06], [-0.002, 2.519, 7.063], [2.516, 0.001, 7.167], [2.512, 2.51, 7.171], [2.513, 5.034, 7.17], [-0.003, 6.296, 7.91], [-0.005, 3.777, 7.916], [-0.002, 1.261, 7.919], [2.515, 3.771, 8.093], [2.511, 1.256, 8.102], [2.515, 6.294, 8.091], [1.161, 6.296, 8.898], [3.866, 3.771, 8.908], [3.866, 6.296, 8.901], [3.865, 1.254, 8.908], [1.161, 1.253, 8.913], [1.162, 3.774, 8.908], [0.804, 2.516, 9.713], [4.221, 5.036, 9.704], [0.798, 5.04, 9.701], [0.803, 7.543, 9.717], [4.229, 2.513, 9.71], [4.223, 7.55, 9.717], [3.773, 5.034, 10.707], [1.239, 2.513, 10.718], [1.233, 7.527, 10.726], [3.787, 7.543, 10.72], [1.245, 5.054, 10.707], [3.802, 2.517, 10.732], [1.337, 6.1, 13.1], [3.838, 2.551, 13.108], [3.846, 5.339, 13.578], [1.326, 3.281, 13.604], [2.586, 0.535, 14.56], [0.068, 0.539, 14.564], [1.329, 5.184, 15.443], [3.843, 3.448, 15.45], [3.844, 6.217, 16.34], [1.326, 2.409, 16.346], [3.843, 1.49, 17.239], [1.327, 7.134, 17.238], [0.07, 4.311, 18.158], [2.588, 4.311, 18.16], [3.845, 7.137, 19.057], [1.327, 1.486, 19.062], [3.844, 2.42, 19.958], [1.327, 6.198, 19.959], [3.845, 5.259, 20.865], [1.327, 3.363, 20.866], [0.071, 0.535, 21.766], [2.588, 0.532, 21.766], [3.844, 3.358, 22.685], [1.329, 5.27, 22.686], [3.844, 6.185, 23.579], [1.327, 2.434, 23.573]]}, "structure_relaxed_in_r2scan": {"lattice_angstrom": [[5.035, 0.0, 0.0], [0.0, 7.553, 0.0], [0.036, 1.079, 39.194]], "species": ["Nb", "Nb", "Nb", "Nb", "Nb", "Nb", "Ir", "Ir", "H", "H", "H", "H", "H", "H", "C", "C", "C", "C", "C", "C", "C", "C", "C", "C", "C", "C", "C", "C", "C", "C", "C", "C", "C", "C", "C", "C", "C", "C", "C", "C", "C", "C", "C", "C", "C", "C", "C", "C", "C", "C", "C", "C", "C", "C", "C", "C", "C", "C", "C", "C", "C", "C", "C", "C", "C", "C", "C", "C", "C", "C", "C", "C", "C", "C", "C", "C", "C", "C", "C", "C", "C", "C", "C", "C", "C", "C", "C", "C", "C", "C", "C", "C", "C", "C", "C", "C", "C", "C", "C", "C", "C", "C", "C", "C", "C", "C", "C", "C", "C", "C", "C", "C", "C", "C", "C", "C", "C", "C", "C", "C", "C", "C", "C", "C", "C", "C", "C", "C", "C", "C", "C", "C", "C", "C", "C", "C", "C", "C", "C", "C", "C", "C", "C", "C", "C", "C", "H", "H", "H", "H", "H", "H", "Ir", "Ir", "Nb", "Nb", "Nb", "Nb", "Nb", "Nb", "Ir", "Ir", "Nb", "Nb", "Nb", "Nb", "Nb", "Nb", "Ir", "Ir", "Nb", "Nb", "Nb", "Nb", "Nb", "Nb", "Ir", "Ir"], "cartesian_positions_angstrom": [[3.809, 0.298, -14.669], [1.293, 6.15, -14.666], [5.066, 3.221, -13.816], [2.547, 3.221, -13.813], [1.294, 0.471, -12.8], [3.811, 5.983, -12.79], [3.801, 1.158, -12.323], [1.304, 5.266, -12.334], [3.799, 1.257, -9.85], [3.797, 3.773, -9.841], [1.233, 3.781, -9.849], [1.23, 6.285, -9.843], [3.791, 6.299, -9.836], [1.236, 1.264, -9.841], [4.221, 3.78, -8.832], [0.807, 3.776, -8.837], [4.225, 1.261, -8.829], [4.222, 6.293, -8.827], [0.807, 6.288, -8.826], [0.809, 1.258, -8.83], [3.864, 0.001, -8.024], [3.864, 2.52, -8.023], [1.166, -0.002, -8.024], [3.864, 5.037, -8.019], [1.166, 2.519, -8.025], [1.164, 5.03, -8.021], [2.514, 2.516, -7.214], [2.514, -0.002, -7.215], [2.513, 5.034, -7.213], [5.034, 7.552, -7.032], [-0.001, 2.516, -7.031], [5.032, 5.034, -7.027], [2.518, 3.775, -6.287], [2.519, 6.294, -6.286], [2.52, 1.257, -6.287], [5.033, 3.774, -6.178], [5.035, 1.257, -6.18], [5.035, 6.294, -6.179], [1.273, 3.774, -5.343], [3.764, 6.295, -5.34], [3.76, 3.775, -5.339], [1.272, 6.293, -5.342], [3.763, 1.258, -5.34], [1.273, 1.257, -5.342], [1.273, 5.034, -4.452], [3.763, 2.516, -4.45], [1.273, 7.552, -4.45], [1.273, 2.516, -4.451], [3.763, 5.035, -4.451], [3.763, 7.554, -4.45], [2.518, 0.0, -3.561], [2.518, 2.518, -3.561], [2.518, 5.036, -3.561], [0.0, 0.0, -3.561], [0.0, 2.518, -3.561], [0.0, 5.036, -3.561], [2.518, 1.259, -2.67], [2.518, 3.777, -2.67], [2.518, 6.294, -2.67], [0.0, 1.259, -2.67], [0.0, 3.777, -2.67], [5.036, 6.294, -2.67], [3.777, 6.294, -1.78], [3.777, 1.259, -1.78], [3.777, 3.777, -1.78], [1.259, 6.294, -1.78], [1.259, 1.259, -1.78], [1.259, 3.777, -1.78], [3.777, 7.553, -0.89], [3.777, 2.518, -0.89], [3.777, 5.036, -0.89], [1.259, 7.553, -0.89], [1.259, 2.518, -0.89], [1.259, 5.036, -0.89], [0.0, 5.036, 0.0], [0.0, 0.0, 0.0], [0.0, 2.518, 0.0], [2.518, 5.036, 0.0], [2.518, 0.0, 0.0], [2.518, 2.518, 0.0], [0.0, 6.294, 0.89], [0.0, 1.259, 0.89], [0.0, 3.777, 0.89], [2.518, 6.294, 0.89], [2.518, 1.259, 0.89], [2.518, 3.777, 0.89], [1.259, 3.777, 1.78], [1.259, 6.294, 1.78], [1.259, 1.259, 1.78], [3.777, 3.777, 1.78], [3.777, 6.294, 1.78], [3.777, 1.259, 1.78], [1.259, 5.036, 2.67], [1.259, 7.553, 2.67], [1.259, 2.518, 2.67], [3.777, 5.036, 2.67], [3.777, 7.553, 2.67], [3.777, 2.518, 2.67], [2.518, 2.518, 3.561], [2.518, 5.036, 3.561], [2.518, 0.0, 3.561], [5.036, 2.518, 3.561], [5.036, 5.036, 3.561], [5.036, 0.0, 3.561], [2.514, 6.295, 4.446], [2.522, 3.776, 4.446], [2.518, 1.259, 4.445], [-0.001, 6.294, 4.456], [-0.001, 1.258, 4.456], [0.002, 3.777, 4.456], [3.76, 6.293, 5.338], [3.765, 3.775, 5.34], [1.27, 6.294, 5.342], [1.276, 3.771, 5.338], [1.274, 1.261, 5.339], [3.762, 1.259, 5.34], [3.759, 7.552, 6.227], [1.269, 7.555, 6.228], [3.762, 2.516, 6.232], [3.757, 5.035, 6.229], [1.27, 5.031, 6.226], [1.275, 2.516, 6.233], [-0.005, -0.004, 7.067], [-0.003, 5.035, 7.064], [0.001, 2.516, 7.071], [2.515, -0.002, 7.172], [2.518, 2.515, 7.179], [2.512, 5.037, 7.176], [-0.009, 6.291, 7.918], [0.002, 3.778, 7.919], [-0.001, 1.256, 7.92], [2.523, 3.776, 8.101], [2.516, 1.254, 8.103], [2.509, 6.296, 8.103], [1.159, 6.29, 8.91], [3.869, 3.777, 8.912], [3.858, 6.3, 8.91], [3.864, 1.253, 8.912], [1.168, 1.256, 8.911], [1.174, 3.772, 8.908], [0.813, 2.516, 9.72], [4.224, 5.042, 9.711], [0.807, 5.029, 9.713], [0.804, 7.55, 9.718], [4.228, 2.514, 9.716], [4.22, 7.551, 9.728], [3.792, 5.038, 10.722], [1.24, 2.511, 10.731], [1.227, 7.547, 10.732], [3.794, 7.552, 10.736], [1.234, 5.034, 10.73], [3.806, 2.515, 10.742], [1.336, 6.036, 13.154], [3.833, 2.584, 13.148], [3.843, 5.32, 13.614], [1.327, 3.272, 13.632], [2.583, 0.524, 14.633], [0.065, 0.524, 14.638], [1.328, 5.148, 15.488], [3.843, 3.449, 15.494], [3.846, 6.22, 16.423], [1.325, 2.377, 16.431], [3.844, 1.489, 17.296], [1.328, 7.106, 17.294], [0.068, 4.299, 18.204], [2.586, 4.298, 18.206], [3.845, 7.134, 19.109], [1.327, 1.463, 19.112], [3.846, 2.41, 20.008], [1.326, 6.189, 20.008], [3.845, 5.243, 20.908], [1.328, 3.36, 20.906], [0.068, 0.525, 21.813], [2.587, 0.524, 21.812], [3.845, 3.335, 22.722], [1.328, 5.27, 22.723], [3.845, 6.157, 23.594], [1.326, 2.443, 23.587]]}}, {"contact_face": "(100)", "contact_strains_percent": [-2.2, -2.2], "area_angstrom2": 25.4, "formula": "C88H8Ir7Nb20", "electron_barrier_eV": 4.34, "hole_barrier_eV": 0.95, "interface_energy_J_per_m2": 2.94, "k_mesh": [6, 6, 1], "largest_force_eV_per_angstrom": 0.238, "relaxation_settled": true, "thickest_mixed_layer_angstrom": 0.0, "contact_atoms": 27, "contact_atoms_over_3.6_angstrom_from_the_semiconductors": 26, "structure_from_the_learned_potential": {"lattice_angstrom": [[5.035, 0.0, 0.0], [0.0, 5.035, 0.0], [1.269, 0.006, 40.805]], "species": ["Nb", "Nb", "Ir", "Nb", "Ir", "Nb", "Nb", "H", "H", "H", "H", "C", "C", "C", "C", "C", "C", "C", "C", "C", "C", "C", "C", "C", "C", "C", "C", "C", "C", "C", "C", "C", "C", "C", "C", "C", "C", "C", "C", "C", "C", "C", "C", "C", "C", "C", "C", "C", "C", "C", "C", "C", "C", "C", "C", "C", "C", "C", "C", "C", "C", "C", "C", "C", "C", "C", "C", "C", "C", "C", "C", "C", "C", "C", "C", "C", "C", "C", "C", "C", "C", "C", "C", "C", "C", "C", "C", "C", "C", "C", "C", "C", "C", "C", "C", "C", "C", "C", "C", "H", "H", "H", "H", "Nb", "Nb", "Ir", "Nb", "Ir", "Nb", "Nb", "Nb", "Ir", "Nb", "Nb", "Nb", "Nb", "Nb", "Ir", "Nb", "Ir", "Nb", "Nb", "Nb"], "cartesian_positions_angstrom": [[1.25, 2.495, -15.648], [3.764, 2.494, -15.646], [2.504, 5.016, -15.636], [5.025, 5.009, -14.172], [5.021, 2.495, -13.261], [2.504, 1.232, -13.109], [2.503, 3.773, -13.111], [-0.006, 3.75, -10.73], [5.034, 1.289, -10.727], [2.517, 1.239, -10.711], [2.517, 3.801, -10.713], [5.034, 3.326, -9.718], [5.03, 1.715, -9.716], [2.512, 1.715, -9.704], [2.515, 3.328, -9.703], [1.252, 1.358, -8.904], [3.778, 3.684, -8.906], [3.773, 1.35, -8.907], [1.254, 3.686, -8.902], [1.261, 5.041, -8.096], [3.779, 5.034, -8.096], [3.775, 2.516, -7.917], [1.258, 2.522, -7.91], [2.52, 5.035, -7.17], [5.038, 5.035, -7.169], [5.032, 2.518, -7.064], [2.519, 2.52, -7.062], [2.516, 1.244, -6.227], [5.036, 1.244, -6.227], [5.038, 3.792, -6.226], [2.517, 3.793, -6.224], [3.776, 1.247, -5.339], [1.258, 1.246, -5.337], [3.778, 3.791, -5.338], [1.259, 3.792, -5.335], [3.777, 2.519, -4.454], [1.259, 2.518, -4.454], [3.777, 5.037, -4.446], [1.259, 0.002, -4.443], [2.518, 2.518, -3.561], [2.518, 0.0, -3.561], [0.0, 2.518, -3.561], [0.0, 0.0, -3.561], [2.518, 3.777, -2.67], [2.518, 1.259, -2.67], [0.0, 3.777, -2.67], [0.0, 1.259, -2.67], [3.777, 1.259, -1.78], [3.777, 3.777, -1.78], [1.259, 1.259, -1.78], [1.259, 3.777, -1.78], [3.777, 2.518, -0.89], [3.777, 5.036, -0.89], [1.259, 2.518, -0.89], [1.259, 5.036, -0.89], [0.0, 0.0, 0.0], [0.0, 2.518, 0.0], [2.518, 0.0, 0.0], [2.518, 2.518, 0.0], [0.0, 1.259, 0.89], [0.0, 3.777, 0.89], [2.518, 1.259, 0.89], [2.518, 3.777, 0.89], [1.259, 3.777, 1.78], [1.259, 1.259, 1.78], [3.777, 3.777, 1.78], [3.777, 1.259, 1.78], [1.259, 0.0, 2.67], [1.259, 2.518, 2.67], [3.777, 0.0, 2.67], [3.777, 2.518, 2.67], [2.518, 2.518, 3.561], [2.518, 0.0, 3.561], [5.036, 2.518, 3.561], [5.036, 0.0, 3.561], [2.516, 1.246, 4.448], [2.517, 3.79, 4.446], [5.033, 1.245, 4.448], [0.001, 3.789, 4.447], [1.26, 3.789, 5.338], [3.774, 1.244, 5.338], [3.776, 3.793, 5.335], [1.257, 1.248, 5.338], [3.776, 2.519, 6.174], [1.255, 2.519, 6.177], [1.256, 5.036, 6.278], [3.777, 5.036, 6.279], [-0.002, 2.518, 7.028], [2.515, 2.521, 7.024], [5.033, 5.033, 7.208], [2.517, 5.041, 7.203], [-0.001, 1.351, 8.017], [2.508, 1.357, 8.017], [0.008, 3.682, 8.022], [2.517, 3.688, 8.014], [3.773, 1.713, 8.811], [3.777, 3.327, 8.815], [1.251, 1.714, 8.831], [1.267, 3.325, 8.831], [3.779, 3.801, 9.824], [3.777, 1.245, 9.822], [1.252, 1.293, 9.846], [1.266, 3.75, 9.842], [3.775, 1.242, 12.209], [3.773, 3.781, 12.213], [1.253, 2.504, 12.351], [1.263, 5.019, 13.272], [3.776, 5.023, 14.737], [5.034, 2.502, 14.743], [2.521, 2.503, 14.745], [1.258, 5.021, 15.99], [1.256, 2.502, 17.335], [3.776, 1.246, 17.334], [3.775, 3.768, 17.332], [1.258, 5.02, 18.624], [5.039, 2.503, 19.951], [2.515, 2.503, 19.951], [3.775, 5.021, 19.951], [1.257, 5.02, 21.28], [1.256, 2.502, 22.562], [3.775, 1.246, 22.568], [3.774, 3.768, 22.571], [1.256, 5.019, 23.913]]}, "structure_relaxed_in_r2scan": {"lattice_angstrom": [[5.035, 0.0, 0.0], [0.0, 5.035, 0.0], [1.269, 0.007, 41.272]], "species": ["Nb", "Nb", "Ir", "Nb", "Ir", "Nb", "Nb", "H", "H", "H", "H", "C", "C", "C", "C", "C", "C", "C", "C", "C", "C", "C", "C", "C", "C", "C", "C", "C", "C", "C", "C", "C", "C", "C", "C", "C", "C", "C", "C", "C", "C", "C", "C", "C", "C", "C", "C", "C", "C", "C", "C", "C", "C", "C", "C", "C", "C", "C", "C", "C", "C", "C", "C", "C", "C", "C", "C", "C", "C", "C", "C", "C", "C", "C", "C", "C", "C", "C", "C", "C", "C", "C", "C", "C", "C", "C", "C", "C", "C", "C", "C", "C", "C", "C", "C", "C", "C", "C", "C", "H", "H", "H", "H", "Nb", "Nb", "Ir", "Nb", "Ir", "Nb", "Nb", "Nb", "Ir", "Nb", "Nb", "Nb", "Nb", "Nb", "Ir", "Nb", "Ir", "Nb", "Nb", "Nb"], "cartesian_positions_angstrom": [[1.254, 2.492, -15.991], [3.763, 2.492, -15.991], [2.509, 5.015, -15.885], [5.026, 5.011, -14.442], [5.025, 2.485, -13.584], [2.508, 1.28, -13.385], [2.507, 3.716, -13.414], [0.002, 3.745, -10.728], [5.03, 1.292, -10.731], [2.514, 1.272, -10.732], [2.515, 3.767, -10.731], [5.035, 3.328, -9.717], [5.033, 1.71, -9.721], [2.516, 1.713, -9.717], [2.514, 3.331, -9.715], [1.255, 1.355, -8.912], [3.777, 3.689, -8.912], [3.777, 1.352, -8.912], [1.254, 3.69, -8.909], [1.259, 5.041, -8.104], [3.775, 5.038, -8.104], [3.774, 2.521, -7.918], [1.261, 2.522, -7.914], [2.516, 5.038, -7.174], [5.035, 5.033, -7.176], [5.034, 2.517, -7.065], [2.519, 2.518, -7.063], [2.518, 1.247, -6.227], [5.036, 1.243, -6.231], [5.036, 3.79, -6.229], [2.518, 3.792, -6.23], [3.778, 1.242, -5.339], [1.258, 1.243, -5.338], [3.776, 3.791, -5.34], [1.26, 3.792, -5.34], [3.777, 2.517, -4.455], [1.258, 2.518, -4.455], [3.776, 5.034, -4.442], [1.259, -0.001, -4.442], [2.518, 2.518, -3.561], [2.518, 0.0, -3.561], [0.0, 2.518, -3.561], [0.0, 0.0, -3.561], [2.518, 3.777, -2.67], [2.518, 1.259, -2.67], [0.0, 3.777, -2.67], [0.0, 1.259, -2.67], [3.777, 1.259, -1.78], [3.777, 3.777, -1.78], [1.259, 1.259, -1.78], [1.259, 3.777, -1.78], [3.777, 2.518, -0.89], [3.777, 5.036, -0.89], [1.259, 2.518, -0.89], [1.259, 5.036, -0.89], [0.0, 0.0, 0.0], [0.0, 2.518, 0.0], [2.518, 0.0, 0.0], [2.518, 2.518, 0.0], [0.0, 1.259, 0.89], [0.0, 3.777, 0.89], [2.518, 1.259, 0.89], [2.518, 3.777, 0.89], [1.259, 3.777, 1.78], [1.259, 1.259, 1.78], [3.777, 3.777, 1.78], [3.777, 1.259, 1.78], [1.259, 0.0, 2.67], [1.259, 2.518, 2.67], [3.777, 0.0, 2.67], [3.777, 2.518, 2.67], [2.518, 2.518, 3.561], [2.518, 0.0, 3.561], [5.036, 2.518, 3.561], [5.036, 0.0, 3.561], [2.515, 1.244, 4.452], [2.516, 3.791, 4.454], [5.038, 1.245, 4.452], [0.0, 3.791, 4.454], [1.258, 3.79, 5.344], [3.776, 1.248, 5.332], [3.776, 3.79, 5.341], [1.259, 1.246, 5.342], [3.777, 2.515, 6.172], [1.26, 2.517, 6.18], [1.258, 5.036, 6.288], [3.776, 5.041, 6.281], [-0.004, 2.518, 7.025], [2.523, 2.518, 7.026], [5.032, 5.039, 7.212], [2.519, 5.038, 7.212], [0.006, 1.349, 8.018], [2.516, 1.349, 8.018], [0.005, 3.689, 8.014], [2.512, 3.689, 8.015], [3.779, 1.714, 8.818], [3.776, 3.332, 8.816], [1.261, 1.711, 8.827], [1.258, 3.33, 8.827], [3.775, 3.774, 9.834], [3.778, 1.266, 9.835], [1.261, 1.297, 9.839], [1.255, 3.738, 9.842], [3.777, 1.291, 12.384], [3.776, 3.73, 12.435], [1.258, 2.486, 12.599], [1.26, 5.018, 13.453], [3.778, 5.024, 14.894], [5.033, 2.497, 15.001], [2.523, 2.497, 15.001], [1.26, 5.016, 16.2], [1.26, 2.501, 17.559], [3.778, 1.243, 17.535], [3.778, 3.763, 17.527], [1.26, 5.02, 18.822], [5.04, 2.503, 20.138], [2.516, 2.503, 20.138], [3.778, 5.018, 20.138], [1.26, 5.02, 21.453], [1.26, 2.501, 22.719], [3.778, 1.242, 22.743], [3.778, 3.762, 22.749], [1.26, 5.017, 24.077]]}}], "notes_on_the_results": {"notes": ["at hole barriers under 0.59 eV the Fermi level is inside r²SCAN's own valence band, whose holes may hold the barrier up", "the search could add or remove atoms at the chemical potentials given, as if from a reservoir, and the interface energy includes what that gained; had the two crystals been their only source, with pure elements left over, the same cells would give 3.14 J/m², or less if those elements reacted in turn"]}, "run_times": ["structure search with the learned potential PET-MAD, 2 runs (123 to 178 atoms): 709 to 1,035 s each on 16 vCPUs (AMD EPYC).", "r²SCAN relaxation in our DFT code, 2 runs (123 to 178 atoms): 280 to 655 s each on 16 vCPUs (Intel Xeon).", "r²SCAN single point in our DFT code, 2 runs (123 to 178 atoms): 298 to 572 s each on 16 vCPUs (Intel Xeon)."]}